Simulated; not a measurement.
{"formula": "TiRhP", "space_group": "Pnma", "property": "Bader charges", "method": {"name": "r²SCAN, with Bader's analysis of the density", "program": "our DFT code", "known_error": "In our tests on over 100 crystals, our DFT code's and VASP's mean charges of an element differed by 0.01 e in the median, and by about 0.3 e at most, in perchlorates, where our DFT code's match a calculation with all the electrons."}, "notes": ["A Bader charge is not an oxidation state: in a salt it's usually smaller, and in an alloy it also counts how the atoms share the space.", "Our own script averages the atoms' charges, and gives any maximum of the density on a bond between two like atoms of a non-metal or metalloid to those atoms.", "Electrons between the atoms, as in an electride, count as an atom's unless the density has a maximum there."], "caution": "The crystal's structure or ground state is in some doubt; see the notes after the results.", "values": {"mean_charges_e": {"Ti": 1.49, "Rh": -0.58, "P": -0.91}, "mean_basin_volumes_Å3": {"Ti": 9.7, "Rh": 15.8, "P": 15.5}}, "structure": {"cell": {"a": 6.232, "b": 3.674, "c": 7.164}, "sites": [["Ti", "4c", 0.0287, 0.25, 0.1756], ["Rh", "4c", 0.1455, 0.25, 0.5645], ["P", "4c", 0.255, 0.25, 0.8762]], "relaxed_in": "r²SCAN", "starting_structure": "a calculated one, made by putting other elements into a structure from the Materials Project or the Crystallography Open Database and relaxing it with the learned potential PET-OMat"}, "ground_state": {"method": "r²SCAN", "program": "our DFT code", "energy_above_hull_meV_per_atom": 0, "magnetic_order": "none"}, "notes_on_the_results": {"notes": ["The remaining notes are on the crystal's structure and ground state.", "The ground state's bands, in r²SCAN, touch or overlap only slightly, and that functional can close a real gap."]}, "run_times": {"this_property": ["Our DFT code, r²SCAN single point with Bader charges (12 atoms, 540 k-points): 39 s on 4 vCPUs (AMD EPYC)."]}}